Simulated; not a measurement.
{"formula": "CuMnS2", "space_group": "Pmma", "property": "optical response and colour of a metal", "method": {"name": "r²SCAN", "program": "dft", "known_error": "In our tests on 21 metals, its reflectance near 633 nm missed the measured one by 4 percentage points in the median, but by 19 to 28 in copper, TiN and AuAl₂, and in an earlier test by 38 in VN."}, "notes": ["The spectrum is that of independent particles, without local fields or spin–orbit coupling. The free electrons' damping isn't calculated, but taken as 0.1 eV. The transitions between bands are smeared by 0.1 eV, and their lifetimes, which would smooth peaks and dips, are left out.", "A reflectance is a flat surface's at normal incidence, and the colour is that of its mirror reflection in daylight. They and ε are means over polarisations. The film is free-standing and has that mean ε, and the sunlight is AM1.5G. The sphere is far smaller than the wavelength, and a value for a range is a mean over photon energy.", "r²SCAN puts the filled d bands of Cu too high, so any transitions from them begin too low, in a true metal by some tenths of an eV. These are the figures of the magnetic order that is given, and can change much with that order. The plasma energy and colour can be far off if the moments are false.", "The lowest plasmon is taken as the first energy at which ε₁ rises through zero with an ε₂ under 2, or under 5 if that zero is sharp. The strongest peak of energy loss can lie far higher. Over 8 eV ε₁ often grazes zero, so the plasmon can be many eV wide, and another zero could have counted. Its energy hasn't been tested against measurement.", "The remaining notes are on the crystal's structure and ground state.", "Another structure of this formula, one from OQMD in space group I-42d, lies 27 meV per atom below the crystal.", "Without a U, r²SCAN can turn an insulating sulfide or selenide with moments into a metal, as r²SCAN did GaV₄S₈ in our tests, though most such metals had no gap in HSE06 either.", "r²SCAN can give a metal moments that are too large, or that the real one lacks, and can choose the wrong order."], "caution": "The crystal's structure or ground state is in some doubt; see the notes after the results.", "structure": {"cell": {"a": 6.129, "b": 3.623, "c": 6.255}, "sites": [["Cu", "2e", 0.25, 0, 0.4931], ["Mn", "2b", 0, 0.5, 0], ["S", "2e", 0.25, 0, 0.8409], ["S", "2f", 0.25, 0.5, 0.2936]], "relaxed_in": "r²SCAN", "starting_structure": "a calculated one from the Alexandria database"}, "values": {"unscreened_plasma_energy_of_free_electrons_eV": 2.47, "least_unscreened_plasma_energy_over_polarisations_eV": 2.14, "polarisation_of_plasmon_and_onset": "along b", "lowest_plasmon_eV": 19.6, "interband_onset_eV": null, "reflectance_percent": {"450 nm": 28, "550 nm": 27, "633 nm": 27, "650 nm": 28}, "permittivity_at_633_nm": {"ε1": 2.6, "ε2": 5.8}, "interband_ε2": {"0.5 eV": 15, "0.75 eV": 20, "1 eV": 12, "1.25 eV": 10, "1.5 eV": 10, "2 eV": 5.5, "3 eV": 5.2, "5 eV": 5.7}, "colour_CIELAB": {"L*": 59, "a*": 0, "b*": -2, "C*": 2}, "sunlight_absorbed_by_an_opaque_piece_percent": 64, "daylight_through_a_10_nm_film_percent": 56, "width_of_hyperbolic_range_eV": 0.0, "absorption_of_a_small_sphere_in_water_um2_per_um3": {"400 to 700 nm": 17, "700 to 1350 nm": 11}, "mean_interband_ε2_from_800_to_2500_nm": 14}, "ground_state": {"method": "r²SCAN", "program": "dft", "energy_above_hull_meV_per_atom": 41, "magnetic_order": "ferromagnetic", "kind_of_order_is_decided_in_this_method": false}, "notes_on_the_results": {"notes": ["The free electrons' plasma energy is 2.47 eV (2.3 along a, 2.9 along b and 2.1 along c). The plasmon is given for light polarised along b, where the crystal conducts best. That polarisation's ε₁ first rises through zero at 1.74 eV, but with an ε₂ of 4.8 that is too damped to count as a plasmon. With such a loss a zero counts only if its width is under a fifth of its energy, and this one's width is 0.79 eV. The lowest zero that is sharp, or has little loss, is the plasmon at 19.60 eV.", "Up to 8 eV, the mean ε₂ of the transitions between bands has a local peak of 21 at 0.7 eV. For light polarised along b, the ε₂ of the transitions between bands is already over 1 at 0.3 eV, the lowest energy that is looked at, so no onset is given. A clear window, in which it stays under 1 just above the plasmon, is looked for only where the plasmon lies under 5 eV.", "At 633 nm, by axis, ε is 2.6 + 5.9i along a, 3.1 + 3.8i along b and 1.9 + 7.6i along c. Depending on the polarisation, it reflects 27% along a, 19% along b and 33% along c, a contrast of 14 points.", "Between 0.5 and 5 eV, a small sphere of it in water absorbs with its most prominent peak at 1.80 eV, where its cross-section for each volume is 18 μm² per μm³ and ε is 0.84 + 4.2i for the polarisation that absorbs most. By 5 eV that cross-section has risen further, to 38. The sphere's plasmon needs ε₁ near −3.5 and a small ε₂.", "From 0.41 eV to 1.73 eV, ε₁ is negative for one polarisation and positive for another. But to count as hyperbolic it has to be larger in size than ε₂ in both, and no such range is 0.05 eV wide. Within that stretch it comes nearest at 1.00 eV, where ε is 5.3 + 8.1i along a, −8.9 + 15i along b and 3.2 + 15i along c.", "The remaining notes are on the crystal's structure and ground state.", "The magnetic order is undecided, since the lowest states are too close to rank with confidence."]}, "run_times": {"this_property": ["r²SCAN single point with independent-particle optics (8 atoms, 720 k-points, 360-point k-mesh for the optics, 103 bands, k·p interpolation between the k-points, spin-polarised): 61 s on 16 vCPUs (Intel Xeon)."]}}